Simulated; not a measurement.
{"formula": "Al", "space_group": "P6_3/mmc", "property": "optical response and colour of a metal", "method": {"name": "r²SCAN", "program": "dft", "known_error": "In our tests on 21 metals, its reflectance near 633 nm missed the measured one by 4 percentage points in the median, but by 19 to 28 in copper, TiN and AuAl₂, and in an earlier test by 38 in VN."}, "notes": ["The spectrum is that of independent particles, without local fields or spin–orbit coupling. The free electrons' damping isn't calculated, but taken as 0.1 eV. The transitions between bands are smeared by 0.1 eV, and their lifetimes, which would smooth peaks and dips, are left out.", "A reflectance is a flat surface's at normal incidence, and the colour is that of its mirror reflection in daylight. They and ε are means over polarisations. The film is free-standing and has that mean ε, and the sunlight is AM1.5G. The sphere is far smaller than the wavelength, and a value for a range is a mean over photon energy.", "The lowest plasmon is taken as the first energy at which ε₁ rises through zero with an ε₂ under 2, or under 5 if that zero is sharp. The strongest peak of energy loss can lie far higher. Over 8 eV ε₁ often grazes zero, so the plasmon can be many eV wide, and another zero could have counted. Its energy hasn't been tested against measurement."], "caution": "The crystal's structure or ground state is in some doubt; see the notes after the results.", "values": {"unscreened_plasma_energy_of_free_electrons_eV": 12.74, "least_unscreened_plasma_energy_over_polarisations_eV": 12.42, "polarisation_of_plasmon_and_onset": "none, as they are those of the mean ε", "lowest_plasmon_eV": 16.06, "interband_onset_eV": null, "reflectance_percent": {"450 nm": 94, "550 nm": 94, "633 nm": 93, "650 nm": 93}, "permittivity_at_633_nm": {"ε1": -63, "ε2": 19}, "interband_ε2": {"0.5 eV": 35, "0.75 eV": 49, "1 eV": 68, "1.25 eV": 87, "1.5 eV": 40, "2 eV": 15, "3 eV": 3.8, "5 eV": 1.0}, "plasmonic_quality_−ε1/ε2_at_633_nm": 3.4, "colour_CIELAB": {"L*": 98, "a*": 0, "b*": 0, "C*": 0}, "sunlight_absorbed_by_an_opaque_piece_percent": 7, "daylight_through_a_10_nm_film_percent": 8, "width_of_hyperbolic_range_eV": 0.0, "absorption_of_a_small_sphere_in_water_um2_per_um3": {"400 to 700 nm": 1.6, "700 to 1350 nm": 0.59}, "mean_interband_ε2_from_800_to_2500_nm": 60}, "measured": ["Measured on Al (Fm-3m): plasma energy 15.3 eV (Drude fit to optical data).", "Measured on Al (Fm-3m): plasma energy 14.8 eV.", "Measured on Al (fcc, Fm-3m): plasma energy 14.75 eV (optical)."], "structure": {"cell": {"a": 2.818, "c": 4.658}, "sites": [["Al", "2c", "1/3", "2/3", 0.25]], "relaxed_in": "r²SCAN", "starting_structure": "a calculated one from the Materials Cloud three-dimensional crystals database, as copied in the data set Massive Atomic Diversity"}, "ground_state": {"method": "r²SCAN", "program": "dft", "energy_above_hull_meV_per_atom": 39, "magnetic_order": "none"}, "notes_on_the_results": {"notes": ["The free electrons' plasma energy is 12.74 eV (12.4 across c and 13.3 along c). With the transitions between bands, the lowest plasmon lies at 16.06 eV, where the mean ε₁ rises through zero and ε₂, with the free electrons' part, is 0.04.", "Up to 8 eV, the mean ε₂ of the transitions between bands has a local peak of 102 at 1.2 eV. It is already over 1 at 0.3 eV, the lowest energy that is looked at, so no onset is given. A clear window, in which it stays under 1 just above the plasmon, is looked for only where the plasmon lies under 5 eV.", "The absorption of a small sphere of it in water has no strong, clear peak between 0.5 and 5 eV, but rises to 19 μm² per μm³ by 5 eV. The sphere's plasmon needs ε₁ near −3.5 and a small ε₂.", "The remaining notes are on the crystal's structure and ground state.", "Another structure of this formula, a measured one (COD 9012002) in space group Fm-3m, lies 38 meV per atom below the crystal."]}, "run_times": {"this_property": ["r²SCAN single point with independent-particle optics (2 atoms, 2,250 k-points, 11 empty bands): 20 s on 4 vCPUs (AMD EPYC)."]}}